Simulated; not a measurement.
{"series": "Mo(PF3)6* → Mo(PF3)5* + PF3*, on the clean faces of conductors", "what_changes": "the face", "about": "These values are gathered from the members' own records, and the series may have further members that aren't given here. A pair of members is compared in the methods that have both. The methods disagree on it if two put it in opposite orders, each by more than any stated margin, and it's otherwise too close to tell if one is within that margin. Signs are counted likewise. A percentage is null where the mean size is within the margin. Agreement between methods doesn't show that they're right.", "quantities": [{"quantity": "the barrier, as the rise from the reactants to the highest of them, the top and the products, in eV", "methods_and_checks": ["Plane-wave PAW DFT. rev-vdW-DF2 made the structures and vibrations, from starts that learned potentials proposed, and r²SCAN+rVV10, optB88-vdW and RPBE are single points on those structures. optB88-vdW is close kin to rev-vdW-DF2, so their agreement shows little, and RPBE has no dispersion, so it binds large fragments too weakly. A star marks what is adsorbed. Each fragment is alone in its cell on a clean face, where a film that grows is crowded and rough. Energies are electronic, with no zero-point energy unless they say so. Against 15 barriers of small molecules on Ru, Rh, Ir and NiAl, derived from measurements (three are those of functionals that match molecular beams, one of them RPBE), the mean absolute error was 0.41 eV (46% of the mean size) in rev-vdW-DF2, 0.50 (55%) in r²SCAN+rVV10, 0.35 (39%) in optB88-vdW and 0.16 (18%) in RPBE. On average rev-vdW-DF2 put the 7 from the gas 0.56 eV (77%) too low, the 5 splittings on the surface 0.29 eV (31%) too low and the 3 recombinations 0.28 eV (22%) too high. In rev-vdW-DF2, 29 differences between them of over 0.2 eV (0.87 on average) were 58% off, and 86% had the right sign. So rev-vdW-DF2 missed our pass mark (0.2 eV and 25%, with differences under 50% off and 85% right in sign). RPBE met it. Trends between faces are barely tested. No measured case had a halogen, a precursor or a large ligand, or was on Mo or a silicide. In all 26 whole reactions that were checked against tabulated enthalpies (of metal halides, carbonyls and RuO₄), all four methods put the way from the gaseous precursor to the film too far uphill, by a mean 1.6 to 1.9 eV a molecule (47% to 57% of the mean size). Their spread doesn't show this error, and how it's shared among the steps is unknown."], "members": [{"member": "Mo(110)", "note": "On the lowest proposed path DFT couldn't converge this step's saddle, so the barrier is only an estimate, which may be too high or too low. Further bonds part past its top. Mo(PF3)6* is taken as it lands from the gas, with no full bond from its Mo to the slab. A form with one may be much lower, and may be the one in which it lands on another face.", "rev-vdW-DF2": 1.02, "r²SCAN+rVV10": 0.93, "optB88-vdW": 0.95, "RPBE": 2.18}, {"member": "Mo₃Si(110)", "note": "Mo(PF3)6* is taken as it lands from the gas, with no full bond from its Mo to the slab. A form with one may be much lower, and may be the one in which it lands on another face. Mo(PF3)5* has a ligand that touches its Mo only by another atom than the usual P, which is 3.55 Å away.", "rev-vdW-DF2": 1.34, "r²SCAN+rVV10": 1.45, "optB88-vdW": 1.25, "RPBE": 1.54}, {"member": "Mo₅Si₃(110)", "note": "Mo(PF3)6* is taken as it lands from the gas, with no full bond from its Mo to the slab. A form with one may be much lower, and may be the one in which it lands on another face.", "rev-vdW-DF2": 1.34, "r²SCAN+rVV10": 1.42, "optB88-vdW": 1.23, "RPBE": 1.61}, {"member": "hexagonal MoSi₂(10-11)", "note": "Mo(PF3)6* is taken as it lands from the gas, with no full bond from its Mo to the slab. A form with one may be much lower, and may be the one in which it lands on another face.", "rev-vdW-DF2": 1.36, "r²SCAN+rVV10": 1.49, "optB88-vdW": 1.27, "RPBE": 1.47}, {"member": "tetragonal MoSi₂(110)", "note": "On the lowest proposed path DFT couldn't converge this step's saddle, so the barrier is only an estimate, which may be too high or too low. Mo(PF3)6* is taken as it lands from the gas, with no full bond from its Mo to the slab. A form with one may be much lower, and may be the one in which it lands on another face.", "rev-vdW-DF2": 1.24, "r²SCAN+rVV10": 1.41, "optB88-vdW": 1.15, "RPBE": 1.6}, {"member": "tetragonal MoSi₂(112)", "note": "Mo(PF3)6* is taken as it lands from the gas, with no full bond from its Mo to the slab. A form with one may be much lower, and may be the one in which it lands on another face.", "rev-vdW-DF2": 1.35, "r²SCAN+rVV10": 1.48, "optB88-vdW": 1.25, "RPBE": 1.63}, {"member": "β-Mo₂N(001)", "note": "On the lowest proposed path DFT couldn't converge this step's saddle, so the barrier is only an estimate, which may be too high or too low. Further bonds part past its top. Mo(PF3)6* is taken as it lands from the gas, with no full bond from its Mo to the slab. A form with one may be much lower, and may be the one in which it lands on another face. ", "rev-vdW-DF2": 0.82, "r²SCAN+rVV10": 0.64, "optB88-vdW": 0.66, "RPBE": 1.93}], "agreement": {"margin": 0.05, "all methods but RPBE": {"on_each_member's_sign": {"agree": 7, "disagree": 0}, "on_each_pair's_order": {"agree": 13, "disagree": 0, "too_close_to_tell": 8}}, "all methods": {"on_each_member's_sign": {"agree": 7, "disagree": 0}, "on_each_pair's_order": {"agree": 1, "disagree": 13, "too_close_to_tell": 7}}, "r²SCAN+rVV10 against rev-vdW-DF2": {"on_each_member's_sign": {"agree": 7, "disagree": 0}, "on_each_pair's_order": {"agree": 13, "disagree": 0, "too_close_to_tell": 8}, "mean_difference": 0.05, "mean_absolute_difference_as_percent_of_the_mean_size": 10.5, "mean_absolute_difference_in_changes_between_members_as_percent_of_their_mean_size": 64.7}, "optB88-vdW against rev-vdW-DF2": {"on_each_member's_sign": {"agree": 7, "disagree": 0}, "on_each_pair's_order": {"agree": 15, "disagree": 0, "too_close_to_tell": 6}, "mean_difference": -0.101, "mean_absolute_difference_as_percent_of_the_mean_size": 8.4, "mean_absolute_difference_in_changes_between_members_as_percent_of_their_mean_size": 13.4}, "RPBE against rev-vdW-DF2": {"on_each_member's_sign": {"agree": 7, "disagree": 0}, "on_each_pair's_order": {"agree": 1, "disagree": 12, "too_close_to_tell": 8}, "mean_difference": 0.499, "mean_absolute_difference_as_percent_of_the_mean_size": 41.2, "mean_absolute_difference_in_changes_between_members_as_percent_of_their_mean_size": 212.6}}}, {"quantity": "the reaction's energy, in eV", "methods_and_checks": ["Plane-wave PAW DFT. rev-vdW-DF2 made the structures and vibrations, from starts that learned potentials proposed, and r²SCAN+rVV10, optB88-vdW and RPBE are single points on those structures. optB88-vdW is close kin to rev-vdW-DF2, so their agreement shows little, and RPBE has no dispersion, so it binds large fragments too weakly. A star marks what is adsorbed. Each fragment is alone in its cell on a clean face, where a film that grows is crowded and rough. Energies are electronic, with no zero-point energy unless they say so. Against 9 binding energies of H, O and small molecules on Ru, Rh and Ir, derived from measurements, the mean absolute error was 0.33 eV (29% of the mean size) in rev-vdW-DF2, 0.49 (43%) in r²SCAN+rVV10, 0.33 (29%) in optB88-vdW and 0.29 (25%) in RPBE. In rev-vdW-DF2, all of them were too strong. RPBE's error is mostly that of NH₃ and two alkanes, which it binds too weakly or not at all. In rev-vdW-DF2, 7 differences between them of over 0.2 eV (0.61 on average) were 25% off, and 100% had the right sign. So rev-vdW-DF2 missed our pass mark (0.2 eV and 25%, with differences under 50% off and 85% right in sign). Trends between faces are barely tested. No measured case had a halogen, a precursor or a large ligand, or was on Mo or a compound. In all 26 whole reactions that were checked against tabulated enthalpies (of metal halides, carbonyls and RuO₄), all four methods put the way from the gaseous precursor to the film too far uphill, by a mean 1.6 to 1.9 eV a molecule (47% to 57% of the mean size). Their spread doesn't show this error, and how it's shared among the steps is unknown."], "members": [{"member": "Mo₃Si(110)", "note": "Mo(PF3)6* is taken as it lands from the gas, with no full bond from its Mo to the slab. A form with one may be much lower, and may be the one in which it lands on another face. Mo(PF3)5* has a ligand that touches its Mo only by another atom than the usual P, which is 3.55 Å away.", "rev-vdW-DF2": -1.04, "r²SCAN+rVV10": -1.19, "optB88-vdW": -0.98, "RPBE": 0.46}, {"member": "Mo₅Si₃(110)", "note": "Mo(PF3)6* is taken as it lands from the gas, with no full bond from its Mo to the slab. A form with one may be much lower, and may be the one in which it lands on another face.", "rev-vdW-DF2": -0.85, "r²SCAN+rVV10": -1.07, "optB88-vdW": -0.8, "RPBE": 0.47}, {"member": "hexagonal MoSi₂(10-11)", "note": "Mo(PF3)6* is taken as it lands from the gas, with no full bond from its Mo to the slab. A form with one may be much lower, and may be the one in which it lands on another face.", "rev-vdW-DF2": -0.66, "r²SCAN+rVV10": -0.8, "optB88-vdW": -0.58, "RPBE": 0.53}, {"member": "tetragonal MoSi₂(110)", "note": "Mo(PF3)6* is taken as it lands from the gas, with no full bond from its Mo to the slab. A form with one may be much lower, and may be the one in which it lands on another face.", "rev-vdW-DF2": -1.54, "r²SCAN+rVV10": -1.57, "optB88-vdW": -1.5, "RPBE": -0.16}, {"member": "tetragonal MoSi₂(112)", "note": "Mo(PF3)6* is taken as it lands from the gas, with no full bond from its Mo to the slab. A form with one may be much lower, and may be the one in which it lands on another face.", "rev-vdW-DF2": -0.23, "r²SCAN+rVV10": -0.14, "optB88-vdW": -0.24, "RPBE": 0.88}, {"member": "β-Mo₂N(001)", "note": "Mo(PF3)6* is taken as it lands from the gas, with no full bond from its Mo to the slab. A form with one may be much lower, and may be the one in which it lands on another face.", "rev-vdW-DF2": -2.42, "r²SCAN+rVV10": -2.92, "optB88-vdW": -2.41, "RPBE": -0.69}], "agreement": {"margin": 0.05, "all methods but RPBE": {"on_each_member's_sign": {"agree": 6, "disagree": 0}, "on_each_pair's_order": {"agree": 15, "disagree": 0}}, "all methods": {"on_each_member's_sign": {"agree": 2, "disagree": 4}, "on_each_pair's_order": {"agree": 14, "disagree": 0, "too_close_to_tell": 1}}, "r²SCAN+rVV10 against rev-vdW-DF2": {"on_each_member's_sign": {"agree": 6, "disagree": 0}, "on_each_pair's_order": {"agree": 15, "disagree": 0}, "mean_difference": -0.158, "mean_absolute_difference_as_percent_of_the_mean_size": 16.8, "mean_absolute_difference_in_changes_between_members_as_percent_of_their_mean_size": 25.6}, "optB88-vdW against rev-vdW-DF2": {"on_each_member's_sign": {"agree": 6, "disagree": 0}, "on_each_pair's_order": {"agree": 15, "disagree": 0}, "mean_difference": 0.0383, "mean_absolute_difference_as_percent_of_the_mean_size": 3.7, "mean_absolute_difference_in_changes_between_members_as_percent_of_their_mean_size": 4.4}, "RPBE against rev-vdW-DF2": {"on_each_member's_sign": {"agree": 2, "disagree": 4}, "on_each_pair's_order": {"agree": 14, "disagree": 0, "too_close_to_tell": 1}, "mean_difference": 1.37, "mean_absolute_difference_as_percent_of_the_mean_size": 122.1, "mean_absolute_difference_in_changes_between_members_as_percent_of_their_mean_size": 29.7}}}]}